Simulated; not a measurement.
{"material": "amorphous Lu₀.₇Ba₀.₃O₁.₃₅ on 4H-SiC", "family": "amorphous insulators on GaN and silicon carbide", "design": {"channel": "4H-SiC", "host": "Lu", "guest": "Ba", "share": 0.3, "nitrogen": 0}, "what": "one periodic stack of amorphous Lu₀.₇Ba₀.₃O₁.₃₅ and 4H-SiC(0001), with two interfaces", "formula": "Ba12Lu28C120H24O66Si120", "method": "Quenched from the melt with the learned potential PET-MAD, and partly relaxed in r²SCAN with the channel's inner planes held. The barriers use this stack's line-up, HSE06 edges for the channel, and dielectric-dependent PBE0 edges for the vibrating glass. The channel is two mirrored halves, whose backs are capped with hydrogen and face each other across a gap.", "check_against_measurements": {"summary": "Barriers for holes were compared with 18 photoemission values from three groups, mostly of simple oxides on GaN. A change of insulator within one group's values was 0.63 eV off, against 1.03 eV for predicting no change, but among the metal oxides alone it was hardly better than predicting no change. Barriers for electrons failed the same check (1.6 eV off, no better than no change), and oxynitrides, the interface's own dipole and the other properties are unchecked.", "properties": {"barrier for holes": {"bar": "missed, with an error in a change of 0.63 eV, where 0.5 was allowed and predicting no change gives 1.03", "least_change_taken_as_resolved": "0.65 eV"}}, "failed": {"barrier for electrons": "an error in a change of 1.63 eV, against a bar of 0.50 and 1.60 for predicting no change"}}, "known_limit": "Against 12 measured cases on GaN and SiC, ten of this method's conduction edges were within about 0.8 eV, as often high as low. MgO's was about 3 eV too low, and that of an oxide of Al and Ti 1.5 eV too high. So a change in the barrier for electrons between insulators was no better than predicting none.", "caveats": ["By our own rule, a cell is partly crystallised if its cations' strongest Bragg peak is over half a perfect crystal's. Glassy ones have 0.15 to 0.4 of it, and some lie between.", "The hybrid's gaps of these glasses can miss those of real films by about 2 eV either way. Silica's is 9.9 eV against a measured 8.9 (Afanas'ev and Stesmans, 2000), and MgO's barriers on GaN are 2.3 eV for holes and 0.1 for electrons, against a measured 1.2 and 2.8 (Supardan and colleagues, 2019)."], "quench_ps": 13.8, "partly_crystallised": false, "strongest_bragg_peak_of_the_cations": 0.204, "barriers_ev": {"electrons": 0.284, "holes": 1.88}, "r2scan_gap_at_one_k_point_ev": 1.937, "largest_force_left_ev_angstrom": 0.397, "structure_from_learned_potential": {"lattice_angstrom": [[9.228, 5.328, 0.0], [-9.228, 5.328, 0.0], [0.0, 0.0, 47.894]], "sites_fractional": [["Si", 0.0038, 0.5009, 0.5738], ["Si", 0.1614, 0.8372, 0.5731], ["Si", 0.9953, 0.9998, 0.5729], ["Si", 0.1664, 0.3348, 0.5731], ["Si", 0.3351, 0.6703, 0.5719], ["Si", 0.3328, 0.1682, 0.5651], ["Si", 0.5023, 0.5072, 0.5738], ["Si", 0.6698, 0.8385, 0.5726], ["Si", 0.4978, 0.001, 0.5713], ["Si", 0.6635, 0.3284, 0.5738], ["Si", 0.8305, 0.665, 0.5738], ["Si", 0.8313, 0.1685, 0.5722], ["C", 0.1674, 0.6712, 0.5599], ["C", 0.3307, 0.0002, 0.5583], ["C", 0.1648, 0.1675, 0.5594], ["C", 0.3328, 0.5013, 0.5598], ["C", 0.5003, 0.8354, 0.5588], ["C", 0.5004, 0.3372, 0.5598], ["C", 0.6669, 0.6688, 0.5593], ["C", 0.8339, 0.0038, 0.5586], ["C", 0.6644, 0.1661, 0.5586], ["C", 0.8326, 0.4974, 0.5607], ["C", 0.9962, 0.8339, 0.5595], ["C", 0.0011, 0.3341, 0.5593], ["Si", 0.1663, 0.6672, 0.5201], ["Si", 0.3326, 0.9991, 0.5187], ["Si", 0.1654, 0.1667, 0.5191], ["Si", 0.3332, 0.5006, 0.52], ["Si", 0.5004, 0.8335, 0.5196], ["Si", 0.5012, 0.3351, 0.5194], ["Si", 0.6668, 0.6672, 0.5201], ["Si", 0.8331, 0.0003, 0.5197], ["Si", 0.6669, 0.1668, 0.5196], ["Si", 0.8334, 0.4994, 0.5206], ["Si", 0.9985, 0.8327, 0.5201], ["Si", 0.0002, 0.3338, 0.52], ["C", 0.1667, 0.5, 0.5066], ["C", 0.3333, 0.8333, 0.5066], ["C", 0.1667, 1.0, 0.5066], ["C", 0.3333, 0.3333, 0.5066], ["C", 0.5, 0.6667, 0.5066], ["C", 0.5, 0.1667, 0.5066], ["C", 0.6667, 0.5, 0.5066], ["C", 0.8333, 0.8333, 0.5066], ["C", 0.6667, 1.0, 0.5066], ["C", 0.8333, 0.3333, 0.5066], ["C", 0.0, 0.6667, 0.5066], ["C", 0.0, 0.1667, 0.5066], ["Si", 0.1667, 0.5, 0.467], ["Si", 0.3333, 0.8333, 0.467], ["Si", 0.1667, 1.0, 0.467], ["Si", 0.3333, 0.3333, 0.467], ["Si", 0.5, 0.6667, 0.467], ["Si", 0.5, 0.1667, 0.467], ["Si", 0.6667, 0.5, 0.467], ["Si", 0.8333, 0.8333, 0.467], ["Si", 0.6667, 1.0, 0.467], ["Si", 0.8333, 0.3333, 0.467], ["Si", 0.0, 0.6667, 0.467], ["Si", 0.0, 0.1667, 0.467], ["C", 0.1667, 0.6667, 0.4539], ["C", 0.3333, 0.0, 0.4539], ["C", 0.1667, 0.1667, 0.4539], ["C", 0.3333, 0.5, 0.4539], ["C", 0.5, 0.8333, 0.4539], ["C", 0.5, 0.3333, 0.4539], ["C", 0.6667, 0.6667, 0.4539], ["C", 0.8333, 0.0, 0.4539], ["C", 0.6667, 0.1667, 0.4539], ["C", 0.8333, 0.5, 0.4539], ["C", 0.0, 0.8333, 0.4539], ["C", 0.0, 0.3333, 0.4539], ["Si", 0.1667, 0.6667, 0.4145], ["Si", 0.3333, 0.0, 0.4145], ["Si", 0.1667, 0.1667, 0.4145], ["Si", 0.3333, 0.5, 0.4145], ["Si", 0.5, 0.8333, 0.4145], ["Si", 0.5, 0.3333, 0.4145], ["Si", 0.6667, 0.6667, 0.4145], ["Si", 0.8333, 0.0, 0.4145], ["Si", 0.6667, 0.1667, 0.4145], ["Si", 0.8333, 0.5, 0.4145], ["Si", 0.0, 0.8333, 0.4145], ["Si", 0.0, 0.3333, 0.4145], ["C", 1.0, 0.5, 0.4014], ["C", 0.1667, 0.8333, 0.4014], ["C", 0.0, 0.0, 0.4014], ["C", 0.1667, 0.3333, 0.4014], ["C", 0.3333, 0.6667, 0.4014], ["C", 0.3333, 0.1667, 0.4014], ["C", 0.5, 0.5, 0.4014], ["C", 0.6667, 0.8333, 0.4014], ["C", 0.5, 1.0, 0.4014], ["C", 0.6667, 0.3333, 0.4014], ["C", 0.8333, 0.6667, 0.4014], ["C", 0.8333, 0.1667, 0.4014], ["Si", 1.0, 0.5, 0.3619], ["Si", 0.1667, 0.8333, 0.3619], ["Si", 0.0, 0.0, 0.3619], ["Si", 0.1667, 0.3333, 0.3619], ["Si", 0.3333, 0.6667, 0.3619], ["Si", 0.3333, 0.1667, 0.3619], ["Si", 0.5, 0.5, 0.3619], ["Si", 0.6667, 0.8333, 0.3619], ["Si", 0.5, 1.0, 0.3619], ["Si", 0.6667, 0.3333, 0.3619], ["Si", 0.8333, 0.6667, 0.3619], ["Si", 0.8333, 0.1667, 0.3619], ["C", 0.1667, 0.6667, 0.3487], ["C", 0.3333, 0.0, 0.3487], ["C", 0.1667, 0.1667, 0.3487], ["C", 0.3333, 0.5, 0.3487], ["C", 0.5, 0.8333, 0.3487], ["C", 0.5, 0.3333, 0.3487], ["C", 0.6667, 0.6667, 0.3487], ["C", 0.8333, 0.0, 0.3487], ["C", 0.6667, 0.1667, 0.3487], ["C", 0.8333, 0.5, 0.3487], ["C", 0.0, 0.8333, 0.3487], ["C", 0.0, 0.3333, 0.3487], ["H", 0.1667, 0.6667, 0.3264], ["H", 0.3333, 0.0, 0.3264], ["H", 0.1667, 0.1667, 0.3264], ["H", 0.3333, 0.5, 0.3264], ["H", 0.5, 0.8333, 0.3264], ["H", 0.5, 0.3333, 0.3264], ["H", 0.6667, 0.6667, 0.3264], ["H", 0.8333, 0.0, 0.3264], ["H", 0.6667, 0.1667, 0.3264], ["H", 0.8333, 0.5, 0.3264], ["H", 0.0, 0.8333, 0.3264], ["H", 0.0, 0.3333, 0.3264], ["Si", 0.9997, 0.5027, 0.9997], ["Si", 0.1675, 0.8354, 0.9995], ["Si", 0.0027, 0.002, 0.0016], ["Si", 0.1664, 0.3345, 0.9983], ["Si", 0.3293, 0.6651, 0.9989], ["Si", 0.3384, 0.169, 0.999], ["Si", 0.508, 0.5032, 0.0004], ["Si", 0.665, 0.8296, 0.0009], ["Si", 0.5005, 0.9965, 0.9986], ["Si", 0.6715, 0.3358, 0.0011], ["Si", 0.8383, 0.6745, 0.0012], ["Si", 0.8336, 0.1628, 0.9999], ["C", 0.1658, 0.6675, 0.0129], ["C", 0.336, 0.0013, 0.0122], ["C", 0.1712, 0.1707, 0.0125], ["C", 0.3351, 0.5001, 0.0118], ["C", 0.4979, 0.8308, 0.0128], ["C", 0.5029, 0.3338, 0.0132], ["C", 0.6691, 0.6681, 0.0143], ["C", 0.8328, 0.9981, 0.0136], ["C", 0.6675, 0.165, 0.0125], ["C", 0.8356, 0.5035, 0.0135], ["C", 0.0048, 0.8374, 0.0142], ["C", 0.9997, 0.3337, 0.0122], ["Si", 0.1665, 0.6669, 0.0524], ["Si", 0.3338, 0.0003, 0.0521], ["Si", 0.168, 0.1679, 0.0523], ["Si", 0.3335, 0.5, 0.0519], ["Si", 0.4992, 0.8328, 0.0523], ["Si", 0.5001, 0.3331, 0.0526], ["Si", 0.6669, 0.6669, 0.0531], ["Si", 0.8329, 0.9996, 0.0528], ["Si", 0.6665, 0.166, 0.0523], ["Si", 0.8339, 0.5007, 0.0528], ["Si", 0.0011, 0.834, 0.053], ["Si", 0.0001, 0.3335, 0.0522], ["C", 0.1667, 0.5, 0.0656], ["C", 0.3333, 0.8333, 0.0656], ["C", 0.1667, 1.0, 0.0656], ["C", 0.3333, 0.3333, 0.0656], ["C", 0.5, 0.6667, 0.0656], ["C", 0.5, 0.1667, 0.0656], ["C", 0.6667, 0.5, 0.0656], ["C", 0.8333, 0.8333, 0.0656], ["C", 0.6667, 1.0, 0.0656], ["C", 0.8333, 0.3333, 0.0656], ["C", 0.0, 0.6667, 0.0656], ["C", 0.0, 0.1667, 0.0656], ["Si", 0.1667, 0.5, 0.1051], ["Si", 0.3333, 0.8333, 0.1051], ["Si", 0.1667, 1.0, 0.1051], ["Si", 0.3333, 0.3333, 0.1051], ["Si", 0.5, 0.6667, 0.1051], ["Si", 0.5, 0.1667, 0.1051], ["Si", 0.6667, 0.5, 0.1051], ["Si", 0.8333, 0.8333, 0.1051], ["Si", 0.6667, 1.0, 0.1051], ["Si", 0.8333, 0.3333, 0.1051], ["Si", 0.0, 0.6667, 0.1051], ["Si", 0.0, 0.1667, 0.1051], ["C", 0.1667, 0.6667, 0.1183], ["C", 0.3333, 0.0, 0.1183], ["C", 0.1667, 0.1667, 0.1183], ["C", 0.3333, 0.5, 0.1183], ["C", 0.5, 0.8333, 0.1183], ["C", 0.5, 0.3333, 0.1183], ["C", 0.6667, 0.6667, 0.1183], ["C", 0.8333, 0.0, 0.1183], ["C", 0.6667, 0.1667, 0.1183], ["C", 0.8333, 0.5, 0.1183], ["C", 0.0, 0.8333, 0.1183], ["C", 0.0, 0.3333, 0.1183], ["Si", 0.1667, 0.6667, 0.1577], ["Si", 0.3333, 0.0, 0.1577], ["Si", 0.1667, 0.1667, 0.1577], ["Si", 0.3333, 0.5, 0.1577], ["Si", 0.5, 0.8333, 0.1577], ["Si", 0.5, 0.3333, 0.1577], ["Si", 0.6667, 0.6667, 0.1577], ["Si", 0.8333, 0.0, 0.1577], ["Si", 0.6667, 0.1667, 0.1577], ["Si", 0.8333, 0.5, 0.1577], ["Si", 0.0, 0.8333, 0.1577], ["Si", 0.0, 0.3333, 0.1577], ["C", 1.0, 0.5, 0.1707], ["C", 0.1667, 0.8333, 0.1707], ["C", 0.0, 0.0, 0.1707], ["C", 0.1667, 0.3333, 0.1707], ["C", 0.3333, 0.6667, 0.1707], ["C", 0.3333, 0.1667, 0.1707], ["C", 0.5, 0.5, 0.1707], ["C", 0.6667, 0.8333, 0.1707], ["C", 0.5, 1.0, 0.1707], ["C", 0.6667, 0.3333, 0.1707], ["C", 0.8333, 0.6667, 0.1707], ["C", 0.8333, 0.1667, 0.1707], ["Si", 1.0, 0.5, 0.2103], ["Si", 0.1667, 0.8333, 0.2103], ["Si", 0.0, 0.0, 0.2103], ["Si", 0.1667, 0.3333, 0.2103], ["Si", 0.3333, 0.6667, 0.2103], ["Si", 0.3333, 0.1667, 0.2103], ["Si", 0.5, 0.5, 0.2103], ["Si", 0.6667, 0.8333, 0.2103], ["Si", 0.5, 1.0, 0.2103], ["Si", 0.6667, 0.3333, 0.2103], ["Si", 0.8333, 0.6667, 0.2103], ["Si", 0.8333, 0.1667, 0.2103], ["C", 0.1667, 0.6667, 0.2235], ["C", 0.3333, 0.0, 0.2235], ["C", 0.1667, 0.1667, 0.2235], ["C", 0.3333, 0.5, 0.2235], ["C", 0.5, 0.8333, 0.2235], ["C", 0.5, 0.3333, 0.2235], ["C", 0.6667, 0.6667, 0.2235], ["C", 0.8333, 0.0, 0.2235], ["C", 0.6667, 0.1667, 0.2235], ["C", 0.8333, 0.5, 0.2235], ["C", 0.0, 0.8333, 0.2235], ["C", 0.0, 0.3333, 0.2235], ["H", 0.1667, 0.6667, 0.2458], ["H", 0.3333, 0.0, 0.2458], ["H", 0.1667, 0.1667, 0.2458], ["H", 0.3333, 0.5, 0.2458], ["H", 0.5, 0.8333, 0.2458], ["H", 0.5, 0.3333, 0.2458], ["H", 0.6667, 0.6667, 0.2458], ["H", 0.8333, 0.0, 0.2458], ["H", 0.6667, 0.1667, 0.2458], ["H", 0.8333, 0.5, 0.2458], ["H", 0.0, 0.8333, 0.2458], ["H", 0.0, 0.3333, 0.2458], ["O", 0.3319, 0.385, 0.8644], ["Lu", 0.5544, 0.7011, 0.6375], ["O", 0.7633, 0.1986, 0.7374], ["O", 0.5393, 0.3655, 0.9152], ["O", 0.5027, 0.5119, 0.6075], ["O", 0.5348, 0.011, 0.8441], ["O", 0.6745, 0.2408, 0.8023], ["Ba", 0.8282, 0.4724, 0.6423], ["O", 0.4784, 0.9975, 0.605], ["O", 0.9507, 0.9339, 0.9112], ["O", 0.6415, 0.3044, 0.6072], ["O", 0.0109, 0.4589, 0.7761], ["O", 0.5933, 0.3856, 0.7395], ["O", 0.2701, 0.0447, 0.8505], ["Lu", 0.6433, 0.1049, 0.6367], ["Lu", 0.6696, 0.0781, 0.8832], ["Lu", 0.7322, 0.5239, 0.9407], ["Lu", 0.5568, 0.1689, 0.9376], ["Lu", 0.1662, 0.8646, 0.8114], ["O", 0.636, 0.9008, 0.795], ["O", 0.1608, 0.3365, 0.9637], ["O", 0.1715, 0.8691, 0.9067], ["Ba", 0.3407, 0.303, 0.7607], ["O", 0.9975, 0.0145, 0.6065], ["O", 0.3758, 0.5671, 0.7788], ["Ba", 0.8062, 0.4976, 0.776], ["O", 0.0857, 0.4628, 0.9047], ["Lu", 0.6608, 0.2809, 0.7092], ["O", 0.5641, 0.3248, 0.8577], ["O", 0.8445, 0.69, 0.9678], ["Lu", 0.4862, 0.7628, 0.9353], ["O", 0.4916, 0.0488, 0.7136], ["O", 0.6925, 0.7284, 0.6709], ["O", 0.9461, 0.1454, 0.7949], ["Lu", 0.4374, 0.73, 0.8098], ["Ba", 0.0949, 0.186, 0.842], ["O", 0.5047, 0.8809, 0.6545], ["O", 0.3252, 0.0909, 0.7933], ["Lu", 0.2107, 0.6034, 0.7601], ["O", 0.6607, 0.9256, 0.911], ["Ba", 0.6732, 0.9494, 0.6994], ["O", 0.0951, 0.7484, 0.852], ["O", 0.8295, 0.6618, 0.6073], ["O", 0.1418, 0.4165, 0.7276], ["Lu", 0.7498, 0.1038, 0.816], ["Lu", 0.1935, 0.4983, 0.6363], ["O", 0.2268, 0.1925, 0.9132], ["Lu", 0.9608, 0.2614, 0.7553], ["Lu", 0.0778, 0.5365, 0.6972], ["O", 0.4534, 0.5707, 0.9118], ["Ba", 0.5104, 0.5304, 0.7037], ["O", 0.0599, 0.3567, 0.667], ["O", 0.6597, 0.821, 0.9666], ["O", 0.5961, 0.2383, 0.6642], ["O", 0.3758, 0.515, 0.6587], ["Lu", 0.3108, 0.8627, 0.8721], ["O", 0.9958, 0.505, 0.965], ["O", 0.0246, 0.5001, 0.6074], ["Ba", 0.252, 0.955, 0.7013], ["O", 0.1591, 0.6703, 0.6595], ["Lu", 0.5618, 0.5036, 0.8775], ["O", 0.3502, 0.692, 0.8508], ["O", 0.8366, 0.1509, 0.9654], ["Lu", 0.483, 0.1649, 0.8265], ["Lu", 0.2849, 0.5446, 0.8836], ["O", 0.3139, 0.6625, 0.9649], ["O", 0.3473, 0.1752, 0.9641], ["O", 0.9133, 0.6052, 0.9128], ["Lu", 0.1354, 0.6832, 0.9327], ["O", 0.6761, 0.8498, 0.6059], ["Ba", 0.8778, 0.4537, 0.8658], ["O", 0.5291, 0.5066, 0.9665], ["O", 0.4658, 0.0659, 0.8985], ["O", 0.0029, 0.0054, 0.9677], ["O", 0.8529, 0.1776, 0.8553], ["O", 0.3199, 0.2623, 0.707], ["Lu", 0.316, 0.8245, 0.6312], ["O", 0.1028, 0.0992, 0.6628], ["Lu", 0.8268, 0.9694, 0.9404], ["Lu", 0.9795, 0.1627, 0.6354], ["O", 0.166, 0.327, 0.6076], ["O", 0.1939, 0.716, 0.7251], ["O", 0.7655, 0.6451, 0.8654], ["O", 0.5032, 0.9906, 0.9643], ["O", 0.8015, 0.0948, 0.6618], ["Lu", 0.1183, 0.233, 0.6978], ["O", 0.8255, 0.1733, 0.6062], ["O", 0.9942, 0.1009, 0.732], ["O", 0.2927, 0.7838, 0.7912], ["O", 0.6827, 0.343, 0.9667], ["O", 0.1646, 0.8387, 0.9653], ["Lu", 0.9641, 0.7837, 0.8844], ["O", 0.3436, 0.6755, 0.6069], ["O", 0.9747, 0.785, 0.7909], ["O", 0.1673, 0.8563, 0.6069], ["Ba", 0.9516, 0.8359, 0.6456], ["Lu", 0.1451, 0.9993, 0.9373], ["Lu", 0.3709, 0.1908, 0.8841], ["O", 0.7625, 0.2483, 0.9145], ["Ba", 0.8591, 0.9028, 0.7691], ["O", 0.8616, 0.4743, 0.6973], ["Lu", 0.9633, 0.335, 0.9384], ["Ba", 0.3908, 0.2794, 0.6386], ["O", 0.3235, 0.7385, 0.9069], ["Lu", 0.3533, 0.372, 0.9394], ["Ba", 0.504, 0.0289, 0.7636]]}, "structure_after_r2scan": {"lattice_angstrom": [[9.228, 5.328, 0.0], [-9.228, 5.328, 0.0], [0.0, 0.0, 47.894]], "sites_fractional": [["Si", 0.0029, 0.4992, 0.5738], ["Si", 0.1603, 0.8357, 0.5729], ["Si", 0.9942, 0.9964, 0.5724], ["Si", 0.1655, 0.3327, 0.5725], ["Si", 0.3344, 0.6676, 0.5717], ["Si", 0.332, 0.1663, 0.5637], ["Si", 0.5014, 0.5057, 0.5736], ["Si", 0.6685, 0.8361, 0.573], ["Si", 0.4977, 0.9994, 0.5713], ["Si", 0.6627, 0.3267, 0.5738], ["Si", 0.8296, 0.6628, 0.5739], ["Si", 0.8306, 0.167, 0.5723], ["C", 0.1669, 0.6697, 0.56], ["C", 0.3304, 0.9986, 0.5582], ["C", 0.1639, 0.1653, 0.559], ["C", 0.332, 0.4994, 0.5596], ["C", 0.4996, 0.8335, 0.559], ["C", 0.4996, 0.3357, 0.5598], ["C", 0.6665, 0.6676, 0.5594], ["C", 0.8326, 0.0018, 0.5588], ["C", 0.664, 0.1646, 0.5587], ["C", 0.8319, 0.4959, 0.5607], ["C", 0.9952, 0.8312, 0.5593], ["C", 1.0, 0.3324, 0.5593], ["Si", 0.1661, 0.667, 0.5202], ["Si", 0.3326, 0.9987, 0.5186], ["Si", 0.1652, 0.1663, 0.5188], ["Si", 0.3331, 0.5005, 0.52], ["Si", 0.5005, 0.8333, 0.5198], ["Si", 0.501, 0.3349, 0.5192], ["Si", 0.6668, 0.6672, 0.5203], ["Si", 0.8326, 0.9997, 0.5199], ["Si", 0.667, 0.1664, 0.5197], ["Si", 0.8334, 0.4989, 0.5208], ["Si", 0.9981, 0.832, 0.52], ["Si", 0.9999, 0.3335, 0.52], ["C", 0.1667, 0.5, 0.5066], ["C", 0.3333, 0.8333, 0.5066], ["C", 0.1667, 1.0, 0.5066], ["C", 0.3333, 0.3333, 0.5066], ["C", 0.5, 0.6667, 0.5066], ["C", 0.5, 0.1667, 0.5066], ["C", 0.6667, 0.5, 0.5066], ["C", 0.8333, 0.8333, 0.5066], ["C", 0.6667, 1.0, 0.5066], ["C", 0.8333, 0.3333, 0.5066], ["C", 0.0, 0.6667, 0.5066], ["C", 0.0, 0.1667, 0.5066], ["Si", 0.1667, 0.5, 0.467], ["Si", 0.3333, 0.8333, 0.467], ["Si", 0.1667, 1.0, 0.467], ["Si", 0.3333, 0.3333, 0.467], ["Si", 0.5, 0.6667, 0.467], ["Si", 0.5, 0.1667, 0.467], ["Si", 0.6667, 0.5, 0.467], ["Si", 0.8333, 0.8333, 0.467], ["Si", 0.6667, 1.0, 0.467], ["Si", 0.8333, 0.3333, 0.467], ["Si", 0.0, 0.6667, 0.467], ["Si", 0.0, 0.1667, 0.467], ["C", 0.1667, 0.6667, 0.4539], ["C", 0.3333, 0.0, 0.4539], ["C", 0.1667, 0.1667, 0.4539], ["C", 0.3333, 0.5, 0.4539], ["C", 0.5, 0.8333, 0.4539], ["C", 0.5, 0.3333, 0.4539], ["C", 0.6667, 0.6667, 0.4539], ["C", 0.8333, 0.0, 0.4539], ["C", 0.6667, 0.1667, 0.4539], ["C", 0.8333, 0.5, 0.4539], ["C", 0.0, 0.8333, 0.4539], ["C", 0.0, 0.3333, 0.4539], ["Si", 0.1667, 0.6667, 0.4145], ["Si", 0.3333, 0.0, 0.4145], ["Si", 0.1667, 0.1667, 0.4145], ["Si", 0.3333, 0.5, 0.4145], ["Si", 0.5, 0.8333, 0.4145], ["Si", 0.5, 0.3333, 0.4145], ["Si", 0.6667, 0.6667, 0.4145], ["Si", 0.8333, 0.0, 0.4145], ["Si", 0.6667, 0.1667, 0.4145], ["Si", 0.8333, 0.5, 0.4145], ["Si", 0.0, 0.8333, 0.4145], ["Si", 0.0, 0.3333, 0.4145], ["C", 1.0, 0.5, 0.4014], ["C", 0.1667, 0.8333, 0.4014], ["C", 0.0, 0.0, 0.4014], ["C", 0.1667, 0.3333, 0.4014], ["C", 0.3333, 0.6667, 0.4014], ["C", 0.3333, 0.1667, 0.4014], ["C", 0.5, 0.5, 0.4014], ["C", 0.6667, 0.8333, 0.4014], ["C", 0.5, 1.0, 0.4014], ["C", 0.6667, 0.3333, 0.4014], ["C", 0.8333, 0.6667, 0.4014], ["C", 0.8333, 0.1667, 0.4014], ["Si", 1.0, 0.5, 0.3619], ["Si", 0.1667, 0.8333, 0.3619], ["Si", 0.0, 0.0, 0.3619], ["Si", 0.1667, 0.3333, 0.3619], ["Si", 0.3333, 0.6667, 0.3619], ["Si", 0.3333, 0.1667, 0.3619], ["Si", 0.5, 0.5, 0.3619], ["Si", 0.6667, 0.8333, 0.3619], ["Si", 0.5, 1.0, 0.3619], ["Si", 0.6667, 0.3333, 0.3619], ["Si", 0.8333, 0.6667, 0.3619], ["Si", 0.8333, 0.1667, 0.3619], ["C", 0.1667, 0.6667, 0.3487], ["C", 0.3333, 0.0, 0.3487], ["C", 0.1667, 0.1667, 0.3487], ["C", 0.3333, 0.5, 0.3487], ["C", 0.5, 0.8333, 0.3487], ["C", 0.5, 0.3333, 0.3487], ["C", 0.6667, 0.6667, 0.3487], ["C", 0.8333, 0.0, 0.3487], ["C", 0.6667, 0.1667, 0.3487], ["C", 0.8333, 0.5, 0.3487], ["C", 0.0, 0.8333, 0.3487], ["C", 0.0, 0.3333, 0.3487], ["H", 0.1667, 0.6667, 0.3264], ["H", 0.3333, 0.0, 0.3264], ["H", 0.1667, 0.1667, 0.3264], ["H", 0.3333, 0.5, 0.3264], ["H", 0.5, 0.8333, 0.3264], ["H", 0.5, 0.3333, 0.3264], ["H", 0.6667, 0.6667, 0.3264], ["H", 0.8333, 0.0, 0.3264], ["H", 0.6667, 0.1667, 0.3264], ["H", 0.8333, 0.5, 0.3264], ["H", 0.0, 0.8333, 0.3264], ["H", 0.0, 0.3333, 0.3264], ["Si", 0.0032, 0.5006, 0.0002], ["Si", 0.1668, 0.8345, 0.0014], ["Si", 0.9984, 0.0005, 0.0009], ["Si", 0.1682, 0.3328, 0.9984], ["Si", 0.3337, 0.6674, 0.0001], ["Si", 0.3336, 0.1633, 0.0004], ["Si", 0.5058, 0.5049, 0.9995], ["Si", 0.6667, 0.8329, 0.0004], ["Si", 0.4986, 0.9967, 0.0001], ["Si", 0.6719, 0.335, 0.0001], ["Si", 0.8364, 0.6699, 0.9995], ["Si", 0.8328, 0.1647, 0.0], ["C", 0.1675, 0.6671, 0.0134], ["C", 0.3344, 0.9995, 0.0138], ["C", 0.1679, 0.1676, 0.0127], ["C", 0.3347, 0.4995, 0.0121], ["C", 0.5003, 0.8321, 0.0134], ["C", 0.5024, 0.3344, 0.0119], ["C", 0.6696, 0.6681, 0.0132], ["C", 0.8323, 0.9997, 0.0135], ["C", 0.667, 0.1663, 0.0128], ["C", 0.8365, 0.5021, 0.0127], ["C", 0.0002, 0.8347, 0.0135], ["C", 0.0015, 0.3322, 0.0123], ["Si", 0.1667, 0.6666, 0.0527], ["Si", 0.3336, 0.9999, 0.0528], ["Si", 0.1668, 0.167, 0.0523], ["Si", 0.3334, 0.4996, 0.0521], ["Si", 0.4999, 0.8329, 0.0526], ["Si", 0.5005, 0.3336, 0.0521], ["Si", 0.667, 0.6668, 0.0525], ["Si", 0.8328, 0.9997, 0.0527], ["Si", 0.6667, 0.1665, 0.0524], ["Si", 0.834, 0.5005, 0.0523], ["Si", 0.9997, 0.8334, 0.0527], ["Si", 0.0005, 0.333, 0.0522], ["C", 0.1667, 0.5, 0.0656], ["C", 0.3333, 0.8333, 0.0656], ["C", 0.1667, 1.0, 0.0656], ["C", 0.3333, 0.3333, 0.0656], ["C", 0.5, 0.6667, 0.0656], ["C", 0.5, 0.1667, 0.0656], ["C", 0.6667, 0.5, 0.0656], ["C", 0.8333, 0.8333, 0.0656], ["C", 0.6667, 1.0, 0.0656], ["C", 0.8333, 0.3333, 0.0656], ["C", 0.0, 0.6667, 0.0656], ["C", 0.0, 0.1667, 0.0656], ["Si", 0.1667, 0.5, 0.1051], ["Si", 0.3333, 0.8333, 0.1051], ["Si", 0.1667, 1.0, 0.1051], ["Si", 0.3333, 0.3333, 0.1051], ["Si", 0.5, 0.6667, 0.1051], ["Si", 0.5, 0.1667, 0.1051], ["Si", 0.6667, 0.5, 0.1051], ["Si", 0.8333, 0.8333, 0.1051], ["Si", 0.6667, 1.0, 0.1051], ["Si", 0.8333, 0.3333, 0.1051], ["Si", 0.0, 0.6667, 0.1051], ["Si", 0.0, 0.1667, 0.1051], ["C", 0.1667, 0.6667, 0.1183], ["C", 0.3333, 0.0, 0.1183], ["C", 0.1667, 0.1667, 0.1183], ["C", 0.3333, 0.5, 0.1183], ["C", 0.5, 0.8333, 0.1183], ["C", 0.5, 0.3333, 0.1183], ["C", 0.6667, 0.6667, 0.1183], ["C", 0.8333, 0.0, 0.1183], ["C", 0.6667, 0.1667, 0.1183], ["C", 0.8333, 0.5, 0.1183], ["C", 0.0, 0.8333, 0.1183], ["C", 0.0, 0.3333, 0.1183], ["Si", 0.1667, 0.6667, 0.1577], ["Si", 0.3333, 0.0, 0.1577], ["Si", 0.1667, 0.1667, 0.1577], ["Si", 0.3333, 0.5, 0.1577], ["Si", 0.5, 0.8333, 0.1577], ["Si", 0.5, 0.3333, 0.1577], ["Si", 0.6667, 0.6667, 0.1577], ["Si", 0.8333, 0.0, 0.1577], ["Si", 0.6667, 0.1667, 0.1577], ["Si", 0.8333, 0.5, 0.1577], ["Si", 0.0, 0.8333, 0.1577], ["Si", 0.0, 0.3333, 0.1577], ["C", 1.0, 0.5, 0.1707], ["C", 0.1667, 0.8333, 0.1707], ["C", 0.0, 0.0, 0.1707], ["C", 0.1667, 0.3333, 0.1707], ["C", 0.3333, 0.6667, 0.1707], ["C", 0.3333, 0.1667, 0.1707], ["C", 0.5, 0.5, 0.1707], ["C", 0.6667, 0.8333, 0.1707], ["C", 0.5, 1.0, 0.1707], ["C", 0.6667, 0.3333, 0.1707], ["C", 0.8333, 0.6667, 0.1707], ["C", 0.8333, 0.1667, 0.1707], ["Si", 1.0, 0.5, 0.2103], ["Si", 0.1667, 0.8333, 0.2103], ["Si", 0.0, 0.0, 0.2103], ["Si", 0.1667, 0.3333, 0.2103], ["Si", 0.3333, 0.6667, 0.2103], ["Si", 0.3333, 0.1667, 0.2103], ["Si", 0.5, 0.5, 0.2103], ["Si", 0.6667, 0.8333, 0.2103], ["Si", 0.5, 1.0, 0.2103], ["Si", 0.6667, 0.3333, 0.2103], ["Si", 0.8333, 0.6667, 0.2103], ["Si", 0.8333, 0.1667, 0.2103], ["C", 0.1667, 0.6667, 0.2235], ["C", 0.3333, 0.0, 0.2235], ["C", 0.1667, 0.1667, 0.2235], ["C", 0.3333, 0.5, 0.2235], ["C", 0.5, 0.8333, 0.2235], ["C", 0.5, 0.3333, 0.2235], ["C", 0.6667, 0.6667, 0.2235], ["C", 0.8333, 0.0, 0.2235], ["C", 0.6667, 0.1667, 0.2235], ["C", 0.8333, 0.5, 0.2235], ["C", 0.0, 0.8333, 0.2235], ["C", 0.0, 0.3333, 0.2235], ["H", 0.1667, 0.6667, 0.2458], ["H", 0.3333, 0.0, 0.2458], ["H", 0.1667, 0.1667, 0.2458], ["H", 0.3333, 0.5, 0.2458], ["H", 0.5, 0.8333, 0.2458], ["H", 0.5, 0.3333, 0.2458], ["H", 0.6667, 0.6667, 0.2458], ["H", 0.8333, 0.0, 0.2458], ["H", 0.6667, 0.1667, 0.2458], ["H", 0.8333, 0.5, 0.2458], ["H", 0.0, 0.8333, 0.2458], ["H", 0.0, 0.3333, 0.2458], ["O", 0.3384, 0.3546, 0.859], ["Lu", 0.5495, 0.6919, 0.6378], ["O", 0.7583, 0.2015, 0.7414], ["O", 0.5437, 0.309, 0.9173], ["O", 0.5018, 0.5085, 0.6074], ["O", 0.5176, 0.9449, 0.8439], ["O", 0.6711, 0.2011, 0.8034], ["Ba", 0.8257, 0.465, 0.6419], ["O", 0.477, 0.9938, 0.605], ["O", 0.9556, 0.9148, 0.9099], ["O", 0.6379, 0.3018, 0.6071], ["O", 0.0137, 0.4336, 0.7764], ["O", 0.5897, 0.3759, 0.7396], ["O", 0.2747, 0.9921, 0.8529], ["Lu", 0.6413, 0.0913, 0.6372], ["Lu", 0.6621, 0.004, 0.8813], ["Lu", 0.7548, 0.5153, 0.9353], ["Lu", 0.6108, 0.1486, 0.9382], ["Lu", 0.1616, 0.8297, 0.8131], ["O", 0.6389, 0.8661, 0.7938], ["O", 0.17, 0.3312, 0.9631], ["O", 0.1928, 0.8626, 0.909], ["Ba", 0.3367, 0.2754, 0.7633], ["O", 0.9969, 0.0072, 0.6059], ["O", 0.3817, 0.55, 0.7766], ["Ba", 0.7961, 0.4532, 0.7758], ["O", 0.0776, 0.3566, 0.8963], ["Lu", 0.6583, 0.2704, 0.7098], ["O", 0.5647, 0.2614, 0.861], ["O", 0.8391, 0.6727, 0.9655], ["Lu", 0.4929, 0.6928, 0.9359], ["O", 0.503, 0.0341, 0.7139], ["O", 0.6833, 0.7097, 0.6717], ["O", 0.9472, 0.1146, 0.7905], ["Lu", 0.436, 0.7022, 0.8099], ["Ba", 0.0813, 0.1317, 0.8614], ["O", 0.4954, 0.8725, 0.6551], ["O", 0.321, 0.0492, 0.7945], ["Lu", 0.2104, 0.5793, 0.7595], ["O", 0.6511, 0.8459, 0.9079], ["Ba", 0.684, 0.9361, 0.6996], ["O", 0.084, 0.7022, 0.8547], ["O", 0.8284, 0.6576, 0.6074], ["O", 0.1398, 0.3952, 0.7267], ["Lu", 0.761, 0.0713, 0.8132], ["Lu", 0.1907, 0.4898, 0.6359], ["O", 0.2357, 0.1658, 0.9111], ["Lu", 0.9566, 0.2379, 0.7537], ["Lu", 0.0774, 0.5196, 0.6967], ["O", 0.4472, 0.5088, 0.9098], ["Ba", 0.4926, 0.5129, 0.7055], ["O", 0.0573, 0.3436, 0.6665], ["O", 0.665, 0.8322, 0.966], ["O", 0.5931, 0.2257, 0.6646], ["O", 0.3712, 0.503, 0.6586], ["Lu", 0.3088, 0.8067, 0.8723], ["O", 0.0151, 0.501, 0.9657], ["O", 0.024, 0.4985, 0.6074], ["Ba", 0.2742, 0.9359, 0.6965], ["O", 0.1582, 0.6598, 0.6595], ["Lu", 0.5475, 0.4335, 0.8791], ["O", 0.332, 0.6434, 0.8496], ["O", 0.8308, 0.1597, 0.9654], ["Lu", 0.4787, 0.1133, 0.8278], ["Lu", 0.2856, 0.4953, 0.8817], ["O", 0.3301, 0.6695, 0.9659], ["O", 0.3256, 0.1538, 0.966], ["O", 0.962, 0.5601, 0.9159], ["Lu", 0.1727, 0.6908, 0.9389], ["O", 0.6711, 0.8445, 0.6065], ["Ba", 0.8937, 0.3993, 0.8665], ["O", 0.5142, 0.5163, 0.9649], ["O", 0.4895, 0.0125, 0.902], ["O", 0.9904, 0.0016, 0.9668], ["O", 0.8422, 0.1233, 0.8538], ["O", 0.3081, 0.2345, 0.7105], ["Lu", 0.3107, 0.8163, 0.6299], ["O", 0.1138, 0.0955, 0.6606], ["Lu", 0.8225, 0.9718, 0.9366], ["Lu", 0.9819, 0.1552, 0.6342], ["O", 0.1656, 0.3219, 0.607], ["O", 0.2047, 0.7005, 0.7247], ["O", 0.7581, 0.5818, 0.8893], ["O", 0.4949, 0.9907, 0.9664], ["O", 0.8016, 0.072, 0.6605], ["Lu", 0.1129, 0.211, 0.697], ["O", 0.8252, 0.1714, 0.6064], ["O", 0.9596, 0.0684, 0.7268], ["O", 0.2885, 0.7532, 0.792], ["O", 0.6864, 0.339, 0.9653], ["O", 0.1635, 0.8372, 0.9673], ["Lu", 0.9787, 0.7447, 0.8892], ["O", 0.3419, 0.6684, 0.6068], ["O", 0.9674, 0.7495, 0.7935], ["O", 0.1665, 0.8562, 0.6067], ["Ba", 0.9472, 0.8297, 0.6455], ["Lu", 0.1369, 0.9831, 0.9393], ["Lu", 0.3774, 0.1149, 0.8894], ["O", 0.793, 0.1597, 0.9142], ["Ba", 0.8627, 0.8711, 0.7676], ["O", 0.8622, 0.4586, 0.698], ["Lu", 0.9921, 0.3319, 0.9378], ["Ba", 0.3935, 0.274, 0.6371], ["O", 0.3173, 0.6811, 0.9082], ["Lu", 0.3602, 0.3321, 0.9404], ["Ba", 0.4974, 0.9954, 0.7632]]}, "definitions": "The barrier for holes is the channel's valence edge less the insulator's, and that for electrons is the insulator's conduction edge less the channel's. By our own rule, the glass's valence edge passes over one filled level for every 20 anions, which in oxides usually puts it 0.2 to 0.7 eV under the highest, and with nitrogen can put it further. Its conduction edge passes over up to as many empty levels that are spread over fewer than ten atoms.", "run_times": ["r²SCAN and HSE06 on the channel's crystal (8 atoms): 8 s on 16 vCPUs (Intel Xeon).", "melt, quench and vibrations of the glass with PET-MAD, 6 runs (94 atoms): 1,354 to 1,436 s each on 4 vCPUs (AMD EPYC).", "r²SCAN relaxation of the glass in the DFT code, 6 runs (94 atoms): 343 to 1,235 s each on 16 vCPUs (AMD EPYC, Intel Xeon).", "levels of the glass in the DFT code, once with HSE06 and twice with dielectric-dependent PBE0, 6 runs (94 atoms): 731 to 1,010 s each on 16 vCPUs (Intel Xeon).", "melt and quench of the insulator on the channel with PET-MAD, 10 runs (274 atoms): 994 to 2,173 s each on 16 vCPUs (AMD EPYC).", "r²SCAN relaxation of the stack in the DFT code, 10 runs (370 atoms): 342 to 530 s each on 16 vCPUs (AMD EPYC, Intel Xeon)."]}